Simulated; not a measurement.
{"formula": "In2AlF9", "space_group": "P321", "property": "large polarons", "method": {"name": "r²SCAN, by Fröhlich's model and Feynman's solution of it, from the band masses, the Born charges and the vibrations at Γ", "program": "dft", "known_error": "In our tests on six simple semiconductors and halides, the electrons' coupling lay within 20% of the value that follows from measurements in five (listed by Devreese, arXiv:cond-mat/0004497) and was half of it in CuCl (whose measured phonon we took from memory), and holes, edges of d or f bands and compounds of Pb, Bi or Po weren't tested."}, "notes": ["Spin–orbit coupling is left out. Where an edge is made of the levels of In, other than s levels, it can change that carrier's mass severalfold, and the other values change with the mass.", "Masses are in electron masses, at the polar phonons' energy from each band edge, and α is the Fröhlich coupling. The model leaves out short-range forces, which can trap a carrier whatever its α.", "The remaining notes are on the crystal's structure and ground state.", "The gap of a halide in r²SCAN is typically 25 to 35% too narrow, by our tests."], "values": {"electron_frohlich_coupling": 4.25, "electron_polaron_binding_meV": 210, "electron_polaron_mass_m_e": 1.5, "hole_frohlich_coupling": null, "hole_polaron_binding_meV": null, "hole_polaron_mass_m_e": null, "mean_longitudinal_polar_phonon_meV": 46}, "structure": {"cell": {"a": 5.542, "c": 6.933}, "sites": [["In", "2d", "1/3", "2/3", 0.3164], ["Al", "1a", 0, 0, 0], ["F", "3f", 0.5434, 0, 0.5], ["F", "6g", 0.1501, 0.3089, 0.1491]], "relaxed_in": "r²SCAN", "starting_structure": "a calculated one, made by putting other elements into a structure from the Materials Project or the Crystallography Open Database and relaxing it with the learned potential PET-OMat"}, "ground_state": {"method": "r²SCAN", "program": "dft", "energy_above_hull_meV_per_atom": 27, "magnetic_order": "none"}, "notes_on_the_results": {"notes": ["ε∞ is 1.97 and ε₀ is 5.49, and 1/ε∞ − 1/ε₀, as a mean over directions, is 0.324. The longitudinal polar modes that screen most lie between 27 and 88 meV. One mean stands for them only roughly.", "Electrons, at Γ: the conductivity mass is 0.52, and α uses ⟨√m⟩² = 0.53. Summed over the polar modes, α is 4.25, and with a mean phonon of 46 meV the length √(ħ/2mω) is 12.5 Å. The polaron is bound by 210 meV, and its mass is 1.5.", "Holes, at A: the conductivity mass is 3.8, and α uses ⟨√m⟩² = 4.6, over 2 bands. Summed over the polar modes, α is 12.58, and with a mean phonon of 46 meV the length √(ħ/2mω) is 4.2 Å. The polaron is bound by 911 meV, and its mass is 1700. The bands' mixing, which is left out, would make the polaron heavier. By direction and band, the masses run from about 2.1 to 22 or more, so one mass stands for them only roughly. The polaron's binding and mass are unsure, since so strongly coupled a carrier may well trap itself and hop, which a large polaron's model doesn't describe. None of these numbers for the holes counts as a value, since in r²SCAN another valley at M, or a flat stretch of the band, lies within 0.05 eV of their edge, and the model leaves that out."]}, "run_times": {"this_property": ["r²SCAN DFPT Γ-point phonons, permittivity and Born charges with their ground state (12 atoms, 4×4×4 k-mesh, further k-points of its own for the field's response): 24 s on 16 vCPUs (AMD EPYC).", "r²SCAN single point with band energies, 5 runs (12 atoms, 4×4×4 k-mesh): from 8 s (bands at 6 k-points) to 18 s (bands at 56 k-points) on 4 vCPUs (AMD EPYC), summing to 61 s.", "Together these used 10 vCPU-minutes."]}}